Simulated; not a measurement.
{"formula": "Ca2(OH)2IBr", "space_group": "Cm", "property": "relaxed structure and formation energy", "method": {"name": "r²SCAN", "program": "dft", "known_error": "On layered and molecular crystals in our tests, it missed measured formation enthalpies by 0.09 eV per atom on average, and without dispersion forces made volumes 4% too large. Its competing phases and elements may have used any of our builds. Put on one zero, their energies agreed within 0.13 meV per atom in nine of ten, but about one magnetic run in fifty ended in another state."}, "notes": ["The values with spin–orbit coupling rest on a further run, with no atom moved. All the others leave it out.", "The hull is built from a list of measured and predicted phases of these elements, in the same method. Most of those were relaxed by a learned potential and then loosely by DFT, which in a few left the potential's cell as it was.", "The formation energy leaves out zero-point energy, which matters with so much hydrogen.", "A label such as Ca1 counts that element's sites, in the structure's order.", "Our list of phases has no other structure of this formula, so none was compared.", "The gap in r²SCAN is typically 20 to 30% too narrow, by our tests.", "With spin–orbit coupling a gap in r²SCAN is usually too narrow, so it needn't be nearer the real one than the gap without."], "caution": "Some of these results are doubtful; see the notes after them.", "values": {"formation_energy_eV_per_atom": -2.093, "energy_above_hull_meV_per_atom": 6, "cohesive_energy_eV_per_atom": 4.23, "band_gap_eV": 4.44, "gap_is_direct": true, "least_direct_gap_eV": 4.44, "density_g_per_cm3": 3.32, "volume_Å3_per_atom": 20.06, "magnetic_order": "none", "formation_energy_with_spin_orbit_eV_per_atom": -2.088, "band_gap_with_spin_orbit_eV": 4.33, "least_direct_gap_with_spin_orbit_eV": 4.33, "dimensions_of_bonding": 2, "is_polar": true, "nearest_neighbours_Å": {"O–H": 0.97, "Ca–O": 2.3, "H–I": 2.85, "Ca–Br": 3.0}, "neighbours": {"Ca1": "3 O (2 at 2.31 and 1 at 2.35 Å), 1 Br at 3.00 Å and 2 I at 3.25 Å [1 more I at 3.59 Å]", "Ca2": "3 O (1 at 2.30 and 2 at 2.33 Å), 2 Br at 3.06 Å and 1 I at 3.17 Å [CaO₃Br₂I octahedron, angles 77 to 121°]", "O1 and O2": "1 H at 0.97 Å and 3 Ca at 2.30 to 2.35 Å", "H1": "1 O at 0.97 Å, facing 2 I at 2.85 Å (O–H···I 132°)", "H2": "1 O at 0.97 Å, facing 2 Br at 3.03 Å (O–H···Br 134°)", "I": "2 H at 2.85 Å (bonded to other atoms) and 3 Ca (1 at 3.17 and 2 at 3.25 Å)", "Br": "3 Ca (1 at 3.00 and 2 at 3.06 Å)"}, "shortest_distances_of_other_pairs_Å": {"Ca–Ca": 3.54}, "lowest_mixture_of_other_formulas": [{"formula": "Ca(OH)Br", "space_group": "P6_3mc", "share_of_atoms": 0.5, "formation_energy_eV_per_atom": -2.185, "structure_is_from": "OQMD"}, {"formula": "Ca(OH)I", "space_group": "C2/m", "share_of_atoms": 0.5, "formation_energy_eV_per_atom": -2.012, "structure_is_from": "OQMD"}], "energy_above_that_mixture_meV_per_atom": 6}, "structure": {"cell": {"a": 12.087, "b": 4.051, "c": 6.929, "beta": 108.93}, "sites": [["Ca", "2a", 0, 0, 0], ["Ca", "2a", 0.441, 0, 0.5583], ["O", "2a", 0.5535, 0, 0.8974], ["O", "2a", 0.8806, 0, 0.657], ["H", "2a", 0.6372, 0, 0.9256], ["H", "2a", 0.7972, 0, 0.6321], ["I", "2a", 0.309, 0, 0.081], ["Br", "2a", 0.1039, 0, 0.4568]], "relaxed_in": "r²SCAN", "before_relaxation": {"source": "a calculated one from the Open Quantum Materials Database", "space_group": "Cm", "cell": {"a": 11.443, "b": 4.082, "c": 7.013, "beta": 107.68}, "sites": [["Ca", "2a", 0, 0, 0], ["Ca", "2a", 0.4092, 0, 0.5648], ["O", "2a", 0.5457, 0, 0.8823], ["O", "2a", 0.8585, 0, 0.6761], ["H", "2a", 0.6331, 0, 0.8947], ["H", "2a", 0.7705, 0, 0.661], ["I", "2a", 0.3037, 0, 0.0943], ["Br", "2a", 0.0939, 0, 0.4592]]}}, "notes_on_the_results": {"notes": ["DFT reaches this structure both by itself and after a learned potential has taken the relaxation's first steps. No distortion of lower symmetry was looked for, except any that an order of spins or orbitals brings, so the crystal may be unstable against one.", "The crystal's relaxation moved far from the starting structure.", "Through its 3 O, 2 I and 1 Br, Ca1 shares edges with 6 Ca. Through its 3 O, 1 I and 2 Br, Ca2 shares edges with 6 Ca.", "The strongest bonds, judged by their lengths, form layers, and the shortest contact between those is H–I at 2.85 Å. Between atoms other than H it is O–I at 3.57 Å.", "The formation energy is relative to fcc Ca, O₂ molecules, H₂ molecules, solid I₂ and solid Br₂.", "No moments survive from a start with parallel spins.", "The band gap is direct, at Γ."]}, "run_times": {"relaxation_and_ground_state": ["The learned potential PET-MAD, first guess at the structure, which DFT may not use (8 atoms): 11 s on 4 vCPUs (Intel Xeon).", "r²SCAN single point, 4 runs (8 atoms): from 7 s (36 k-points) to 26 s (240 k-points) on 4 vCPUs (Intel Xeon), summing to 78 s.", "r²SCAN relaxation, 2 runs (8 atoms, 6 steps): 19 s (36 k-points) and 28 s (72 k-points) on 4 vCPUs (Intel Xeon).", "r²SCAN single point with band energies, 2 runs (8 atoms, 72 k-points): 10 s (bands at 5 k-points) and 28 s (bands at 106 k-points) on 4 vCPUs (Intel Xeon).", "r²SCAN+SOC single point with band energies (8 atoms, 36 k-points, bands at 10 k-points): 17 s on 4 vCPUs (Intel Xeon).", "r²SCAN+SOC single point with band energies (8 atoms, 36 k-points, with a search for the band edges over many further k-points): 6 s on 16 vCPUs (AMD EPYC).", "Together these used 14 vCPU-minutes."]}}